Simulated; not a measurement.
{"series": "the passivants of one O vacancy (at O270, a vacancy of O) in a stack of amorphous Al₂O₃ on β-Ga₂O₃(-201), by the passivant", "what_changes": "the passivant", "about": "These values are gathered from the members' own records, and the series may have further members that aren't given here. A pair of members is compared in the methods that have both. The methods disagree on it if two put it in opposite orders, each by more than any stated margin, and it's otherwise too close to tell if one is within that margin. Signs are counted likewise. A percentage is null where the mean size is within the margin. Agreement between methods doesn't show that they're right.", "quantities": [{"quantity": "the binding energy against the free atoms or radicals, in eV, with the Fermi level at mid-gap in β-Ga₂O₃", "methods_and_checks": ["Plane-wave PAW DFT, with waves that fade out about a cutoff of 510 eV and end at 561, the one k-point (¼, ¼, ¼) and 0.01 eV of Gaussian smearing. The meta-GGA r²SCAN and the screened hybrid HSE06 each relaxed all the atoms, at a fixed lattice. The learned potential PET-MAD proposed the forms. Each defect is in its lowest held charge, and a group such as OH is whole unless a note says otherwise. A layer's band edges are calculated apart, in the same functional on a k-mesh, and lined up by the potential at its inner atoms. They are the bulk material's, and lack a thin layer's confinement, though a monolayer's are those of the lone sheet. A crystal's have r²SCAN's shift from spin–orbit coupling, which nothing else has, and a glass's lie in the tails of its bands. Against 10 measured activation energies of H₂'s reaction with dangling bonds and of the H's loss, with zero-point terms, HSE06 was 0.35 eV off on average (16% of their size). That missed our marks, but beat predicting no change between like cases. The others' mean misses were: HISS 0.36 eV (17%), r²SCAN 0.39 eV (18%). At the Si and Ge of a channel, its barriers counted from H₂ in the gas were on average 0.33 eV too low (21%), and its energies to free an H atom 0.48 eV too high (18%). Some of the measured barriers count from H₂ dissolved in the oxide, which could move that first error by 0.1 eV (6%) either way. Those are all in Si, SiGe, SiC or SiO₂, and no other material's, passivant's or step's energy was checked. r²SCAN's anharmonic X–H stretches were on average 2.6% from 12 measured ones, some of them on free surfaces. That failed our check, as it did no better between like cases than predicting no change. Against 10 measured levels of dangling bonds at Si and SiC under SiO₂, HSE06 was 0.58 eV off on average (28% of the gap). That failed our check, as it did no better between like cases than predicting no change. On Si its +1/0 levels were on average 0.31 eV too low (28%), and its 0/−1 levels 0.13 eV too high (12%). On SiC those of a C adatom over a second-layer C, which may not be the measured centre, were 2.01 eV too high (62%). Against 46 measured levels of main-group defects in bulk crystals, placed in the middle of such stacks' channels, HSE06 gave a value for 43, and was 0.13 eV off on average (7% of the gap). That missed our marks, but beat predicting no change between like cases. Against 24 measured levels of transition metals placed likewise, HSE06 was 0.18 eV off on average (13% of the gap). That passed our check. Against 9 measured levels in insulators, which are less surely assigned, HSE06 gave a value for 7, and was 0.54 eV off on average (8% of the insulator's calculated gap), mostly too low. That missed our marks, but beat predicting no change between like cases. Against 36 measured valence offsets at insulators, HSE06 was 0.73 eV off on average (36% of their size), mostly too low. That missed our marks, but beat predicting no change between like cases. HSE06's isotropic hyperfine couplings were a median of 22% from 9 measured ones. That missed our marks, but beat predicting no change between like cases. For amorphous Al₂O₃ on β-Ga₂O₃(-201), the HSE06 barrier for holes from β-Ga₂O₃ into amorphous Al₂O₃, as a mean over its interfaces, is 0.77 eV (14% of the latter layer's calculated gap) under the median of 3 laboratories' measurements, which span 0.8 eV. On amorphous Al₂O₃ on β-Ga₂O₃(-201): The Al₂O₃ has partly ordered, following the crystal, with its O in five planes, so it is no true glass, though its band edges are taken as the glass's."], "members": [{"member": "2 H", "note": "At mid-gap HSE06 has the charge +2 when bare, and +4 with the passivant. In HSE06's charge +4 the passivant has left the vacancy's neighbours, and bonds only to O259 and O234. That charge's energies and levels are those of the open vacancy with the passivant beside it.", "HSE06": 6.64, "HISS": 6.89, "r²SCAN": 6.07}, {"member": "F", "note": "At mid-gap HSE06 has the charge +2 when bare, and +1 with the passivant.", "HSE06": 4.14, "HISS": 4.19, "r²SCAN": 4.73}, {"member": "H", "note": "At mid-gap HSE06 has the charge +2 when bare, and +3 with the passivant. In HSE06's charge +3 the passivant has left the vacancy's neighbours, and bonds only to O260. That charge's energies and levels are those of the open vacancy with the passivant beside it.", "HSE06": 2.72, "HISS": 2.91, "r²SCAN": 2.35}], "agreement": {"margin": 0.05, "all methods": {"on_each_member's_sign": {"agree": 3, "disagree": 0}, "on_each_pair's_order": {"agree": 3, "disagree": 0}}, "HISS against HSE06": {"on_each_member's_sign": {"agree": 3, "disagree": 0}, "on_each_pair's_order": {"agree": 3, "disagree": 0}, "mean_difference": 0.163, "mean_absolute_difference_as_percent_of_the_mean_size": 3.6, "mean_absolute_difference_in_changes_between_members_as_percent_of_their_mean_size": 5.1}, "r²SCAN against HSE06": {"on_each_member's_sign": {"agree": 3, "disagree": 0}, "on_each_pair's_order": {"agree": 3, "disagree": 0}, "mean_difference": -0.117, "mean_absolute_difference_as_percent_of_the_mean_size": 11.3, "mean_absolute_difference_in_changes_between_members_as_percent_of_their_mean_size": 29.6}}}, {"quantity": "the energy that passivation takes up, in eV, with atoms exchanged with their elements and the Fermi level at mid-gap in β-Ga₂O₃"}]}